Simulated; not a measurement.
{"film": "CuAl2", "face": "θ-CuAl₂(001)", "precursor": "[Cu(Me-amd)]2", "co_reactants": ["AlH(CH3)2"], "abbreviations": {"HMe-amd": "N,N'-dimethylacetamidine, C4H10N2", "Me-amd": "N,N'-dimethylacetamidinate, C4H9N2"}, "about": "A calculated cycle of thermal atomic layer deposition (ALD), in growth on one face of the film itself, so it says nothing of nucleation on another material. Its values are calculated, and use a measurement only where they say so. The precursor and the process may never have been tried, and volatility wasn't calculated. * marks an adsorbed species, (g) a gas and (s) a solid. Formulas show which atoms are joined, and no multiple bonds.", "caveat": "In rev-vdW-DF2's tests of this slab with Cl, CO and an adatom, a finer k-mesh than the energies' moved an energy of adsorption by up to 0.07 eV (5.8%), a wider cell (where the site was the same) by 0.02 eV (1.8%), and more held layers by 0.10 eV (8.0%), where the percentages are of those energies' mean size. The film is taken to be this form of the crystal, though it may grow in another, or be amorphous.", "series": ["Thermal ALD on θ-CuAl₂(001) with AlH(CH3)2, in which the metal's precursor changes", "Thermal ALD on θ-CuAl₂(001) from [Cu(Me-amd)]2, in which the co-reactant changes", "Thermal ALD from [Cu(Me-amd)]2 and AlH(CH3)2, in which the film or its face changes"], "conditions": "[Cu(Me-amd)]2 at 10 Pa for 2 s, then AlH(CH3)2 at 100 Pa for 10 s, each followed by 5 s in vacuum. Single Cu(Me-amd) units are in equilibrium with larger molecules, which are taken to land as such units with no barrier. Single AlH(CH3)2 units are in equilibrium with larger molecules, which are taken to land as such units with no barrier.", "method": {"slab": "The slab was cut from the crystal at rev-vdW-DF2's lattice (a = 6.044, c = 4.870 Å), and is 7.1 Å thick, with its lowest 55% of atoms held and Al outermost. In rev-vdW-DF2 it had the lowest surface energy of 29 endings of 9 low-index faces that aren't polar, each in its smallest cell, at chemical potentials midway between those of the film's equilibria with its two neighbouring solids.", "dft": "Plane-wave PAW DFT in our DFT code. Each adsorbed fragment and each step was calculated alone on a slab about 11 to 14 Å wide. Learned potentials proposed poses and paths, and rev-vdW-DF2 gave the structures and the adsorbates' harmonic vibrations. r²SCAN+rVV10, optB88-vdW and RPBE are single points on those. optB88-vdW is close kin to rev-vdW-DF2, so their agreement shows little. RPBE has no dispersion, and can leave a molecule unbound on those structures, which acts as a false barrier to its landing, so its kinetics means little for bulky precursors.", "network": "The steps were listed by rule: the loss of each ligand, the scissions of small fragments, chosen transfers of H and of ligands, and the ways to volatile products. A step outside that list may be faster. A metal complex or silane that any of our cycles doses is taken only in the pose in which it lands, even where a step makes it on the face. Some have a form that is lower by 0.2 to about 2 eV, so such a step can be far too slow. A larger ligand breaks down only by the one or two routes that a rough search with the learned potential PET-MAD found easiest, and takes H in one order. That choice matters: for one Ru precursor, adding other cycles' carbon fragments cut the growth 7 to 600 times, and the precursor's own deposition thousands of times. The co-reactant by itself runs on all this cycle's steps, which depend on the precursor's ligands, so its own deposit, and whether growth counts as self-limited, can differ greatly between cycles on one face.", "rates": "Harmonic transition-state theory, on the adsorbates' own modes less a saddle's lowest, with those under 50 cm⁻¹ raised to that, and ideal gases with their full entropy. There's no tunnelling, and equivalent paths count once. Diffusion and a molecule's landing in its adsorbed state are assumed to have no barrier. An atom joins or leaves a solid, with no barrier, as a bare adatom. On a flat face a lone one usually lies well above the solid, so the last ligand may leave more easily at a real step or island. A metal atom can also do so with one of the face's O, as at a kink, and in a further run with one halogen. Either can give etching, which may or may not be real. Where DFT's layers of a compound film's own elements, or of Al or Zn, gather into islands, atoms also pass straight between those and the solids, which can speed etching as well as growth, though a step's values are a lone adatom's. Other atoms first have to leave theirs.", "simulation": "Our own mean-field rate equations, with 15 sites a nm² and nothing fitted to measurements, ran from the clean face for up to 100 cycles. Residues can go on building up for thousands, so even a growth that isn't marked as still changing may later fall, or stop. By-products never return, one with a metal, Si or B but no C or H leaves no faster than its vapour pressure in that functional allows (where it isn't also a reactant, and the calculated solids and 100 Pa of O2 can make it up; RPBE's is often many powers of ten above the others', and can give false etching), and the face keeps its structure. In a cycle, residues stay on top and block the face, and a solid that their chemical potentials favour is only noted. The precursor was also run by itself, on the steps that all its cycles on this face share, and once more with its metal's carbides, nitrides, oxides and phosphides free to grow and one atomic layer of the film within reach. Any carbon of its own can also become graphite, with no barrier, in a third such run, and in no other. In those three its own O, and its N except on a nitride, are crowded as its other fragments are. No other solid has a surface of its own, so the model can miss the growth of an oxide that ends a real window. The cycles ended sooner only where they repeated exactly, or were very slow to integrate. Any others are marked as still changing if their deposit varied by over 5% plus 0.005 atoms a nm² in the last 30, unless they swing. A swing's mean can depend on the time steps. The metal and each calculated compound of the film's two elements can grow, with no barrier to nucleation or to mixing, though a bare metal atom reaches a compound only through its pure solid, and one atomic layer of the earlier film can react in each cycle, or in the whole of a reactant's run by itself. Many windows rest on that depth. Bare foreign adatoms that are under 1e-20 a site name no solid, unless the face also holds islands of them, or bare carbon chains.", "crowding": "A fragment's binding weakens as in DFT's layers of it, or of one with the same two or more atoms other than H, and steeply beyond the densest, which a small cell can make too sharp for a large ligand. Any other, and NH3, is raised by the layer's spreading pressure times its van der Waals footprint, and if it's volatile by at most its binding. Any attraction in DFT's layers is left out, unless single atoms gather into islands. A gas with a calculated vapour pressure counts as volatile above 1e-4 Pa, a sharp switch that can itself start or stop the growth. Only this cycle's own layers lend their curves, so another cycle on this face may crowd the same fragment differently. A molecule that may lie on top of the layer takes almost no room, so one that evaporates slowly can pile up past a layer. A metal complex's saddle is raised as its reactants are, and any other by the mean of its two sides. There are no hydrogen bonds between unlike species, so NH3 and H2O are hindered too much. In 5678 of our rev-vdW-DF2 calculations of a fragment or a saddle in a layer of another, made after this rule was chosen, the mean rise was 0.52 eV, and 0.80 eV by this rule, whose mean error was 0.50 eV (77% of the rises' mean size). 40% of those layers were of O, CO, Cl or F, and 75% on pure metals. A full layer can jam, since a step's products need their whole size in it, which can give a false lack of growth. Growth can be very sensitive to those sizes: making one residue 7% smaller cut one cycle's a hundredfold, and giving fragments that differ only in H their own sizes, in place of one, moved some onsets by over 200 K, in several functionals alike. The model also assumes that H crowds only H, that bare metal atoms crowd only each other, that a co-reactant's own O, N, halogen, Si, B, Al or Zn species crowd only each other (but for O beside a halide or oxide precursor), and that all the rest crowd each other. In DFT's layers those groups do crowd each other. The assumption stands in for a real layer's defects and for reactions on top of it, so the groups' amounts can add up to more than a real face holds. One further run has a single group. Where a layer was calculated in two cells, and its lone fragment binds more strongly in the wider one than in the narrower, that gain is left out, as is any smaller repulsion."}, "checks_against_measurements": ["This model missed our pass mark against published processes (70% of each outcome right, and temperatures within 50 K, better than guessing their median and 75% in order). So did an earlier version, whose cases guided its changes. It ran at its own doses, on flat faces, and is fitted to no case, but wasn't built blind to any. Growth counted, self-limited or not, at any temperature that the paper tried, unless one foreign solid stayed favoured. The figures are rev-vdW-DF2's. Its new cases are too few for a pass. Of 6 processes that grew the metal, it grew it in 3, but all of those are just old cases with one more dose. In 6 that grew an oxide or a nitride, it grew no metal, but nothing else either. For 7 precursors, its temperatures of decomposition were a mean 219 K from the published ones (42% of the absolute temperature; +162 K with its sign), or 120 K (23%; +40 K) if their carbon can become graphite, against 85 K for guessing their median. Many of the published ones are only upper bounds, and one is disputed. On the old cases, which are no test of the changes, it grew the metal in 19 of the 24 that did (RPBE in 4, and rev-vdW-DF2 in 2 if every adsorbate crowds every other), and wrongly in 3 of the 11 that didn't. It was off by 78 K (16%; +58 K) in 18 lowest reported temperatures of growth, against 47 K for guessing, and by 267 K (50%; +255 K) in 8 of decomposition, or 126 K (24%; +37 K) with graphite, against 86 K. Temperatures outside 50 to 650 °C count as those ends, and without graphite 9 of the 15 precursors didn't decompose below 650 °C. Most of the processes that grew the metal burn the ligands of Ru, Rh or Ir, and none confirms the model's growth from a chloride, or of a silicide or an aluminide.", "Against the tabulated enthalpies of 26 whole reactions of 12 precursors (halides, carbonyls and RuO₄), for each molecule of precursor, the mean absolute error was 1.57 eV (47% of the mean size) in rev-vdW-DF2, 1.59 (47%) in r²SCAN+rVV10, 1.94 (57%) in optB88-vdW and 1.76 (52%) in RPBE. Every one was too far uphill in every method, so the methods' spread doesn't show this error. VASP repeated three of them in all but RPBE, and was a further 0.05 to 0.36 eV uphill (2% to 13% of the error). In rev-vdW-DF2, 93 differences between them of over 0.3 eV (5.1 on average) were 15% off, and 95% had the right sign. So rev-vdW-DF2 missed our pass mark (0.5 eV and 15%). For 3 that burn two precursors' ligands, the mean absolute error was 5.53 eV (8.9% of the mean size) in rev-vdW-DF2, 4.46 (7.1%) in r²SCAN+rVV10, 5.67 (9.1%) in optB88-vdW and 4.88 (7.8%) in RPBE. So rev-vdW-DF2 missed our pass mark (the same).", "Against 15 barriers of small molecules on Ru, Rh, Ir and NiAl, derived from measurements (three are those of functionals that match molecular beams, one of them RPBE), the mean absolute error was 0.41 eV (46% of the mean size) in rev-vdW-DF2, 0.50 (55%) in r²SCAN+rVV10, 0.35 (39%) in optB88-vdW and 0.16 (18%) in RPBE. On average rev-vdW-DF2 put the 7 from the gas 0.56 eV (77%) too low, the 5 splittings on the surface 0.29 eV (31%) too low and the 3 recombinations 0.28 eV (22%) too high. In rev-vdW-DF2, 29 differences between them of over 0.2 eV (0.87 on average) were 58% off, and 86% had the right sign. So rev-vdW-DF2 missed our pass mark (0.2 eV and 25%, with differences under 50% off and 85% right in sign). RPBE met it. Trends between faces are barely tested. No measured case had a halogen, a precursor or a large ligand, or was on Mo or a silicide.", "Against 9 binding energies of H, O and small molecules on Ru, Rh and Ir, derived from measurements, the mean absolute error was 0.33 eV (29% of the mean size) in rev-vdW-DF2, 0.49 (43%) in r²SCAN+rVV10, 0.33 (29%) in optB88-vdW and 0.29 (25%) in RPBE. In rev-vdW-DF2, all of them were too strong. RPBE's error is mostly that of NH₃ and two alkanes, which it binds too weakly or not at all. In rev-vdW-DF2, 7 differences between them of over 0.2 eV (0.61 on average) were 25% off, and 100% had the right sign. So rev-vdW-DF2 missed our pass mark (0.2 eV and 25%, with differences under 50% off and 85% right in sign). Trends between faces are barely tested. No measured case had a halogen, a precursor or a large ligand, or was on Mo or a compound."], "this_network": {"fragments": 59, "steps": {"with a saddle": 91, "with no saddle on their lowest proposed path": 2, "with an estimated top": 1}, "layers": 15}, "how_steps_are_given": "Each functional's list is the reaction energy and the barrier (electronic, in eV), and log10 of the rate constant per second at 200, 300 and 400 °C. All are for the bare face, and count from reactants that lie apart, so crowding changes them. A rate is the constant times each reactant's coverage, and a landing's is for one site at its dose's pressure. The bonds and the prefactor are rev-vdW-DF2's, and the prefactor goes with the electronic barrier at 300 °C. The lists of fastest steps rank only scissions, chosen transfers and desorption, and not additions or most other reverse steps, which may be faster.", "cycle": {"simulation": "rev-vdW-DF2's at 50 °C", "outcome": "growth, off the film's composition, with solid AlN favoured; the co-reactant by itself, from the clean face, goes on depositing its own metal", "its last cycle's balance for each Cu atom, to two figures, without traces but with side reactions, which an endless supply of gas can make huge": "0.5 [Cu(Me-amd)]2(g) + 1.6 [AlH(CH3)2]2(g) + 0.3 [AlH(CH3)2]3(g) → 0.015 CuAl2(s) + 0.98 CuAl(s) + 0.96 Al(Me-amd)(CH3)2(g) + 2.1 Al(CH3)3(g) + 2 H2(g)", "route": "One closed route along that cycle's net flows, for one unit of CuAl. Others run beside it, so its net reaction needn't be the balance.", "net": {"reaction": "1/2 [Cu(Me-amd)]2(g) + 2 [AlH(CH3)2]2(g) → CuAl(s) + Al(Me-amd)(CH3)2(g) + 2 Al(CH3)3(g) + 2 H2(g)", "electronic energy, and free energy at 200, 300 and 400 °C with each gas at 1 bar, in eV": {"rev-vdW-DF2": [-1.14, -3.02, -3.38, -3.75], "r²SCAN+rVV10": [-1.22, -3.1, -3.46, -3.82], "optB88-vdW": [-0.93, -2.81, -3.17, -3.53], "RPBE": [-1.13, -3.01, -3.37, -3.73]}, "agreement": "The functionals agree on the sign at 300 °C, where they differ by up to 0.29 eV, or 9% of its mean size.", "by_other_methods": {"about": "Enthalpy at 298 K, partly from measurement. The gases and the solid's free atoms are in each method, in Gaussians, with rev-vdW-DF2's vibrations. The atoms condense by their elements' measured enthalpies of sublimation (CRC Handbook, 2000), and a compound forms from its elements in rev-vdW-DF2. It has no spin–orbit coupling, whose lowering of a heavy atom would put deposition further downhill. No rate or simulation uses it. Against the tabulated enthalpies of 12 reductions of gaseous halides and oxides by H₂, the mean absolute error was 0.46 eV (20% of the mean size) in ωB97M-V, 0.55 (23%) in ωB97M(2) and 0.35 (15%) in CCSD(T). So ωB97M-V missed our pass mark (0.5 eV and 15%). On the 26 reactions by which the slabs' methods were checked, the mean absolute error was 0.72 eV (21% of the mean size) in ωB97M-V, 0.85 (25%) in ωB97M(2) and 0.32 (9.4%) in CCSD(T). On the 3 that burn ligands, the mean absolute error was 1.68 eV (2.7% of the mean size) in ωB97M-V, 1.68 (2.7%) in ωB97M(2) and 0.32 (2.1%) in CCSD(T) (on the 1 that gave a value). No scored case had Rh or Ir.", "enthalpy_at_25_°C_eV": {"CCSD(T)": -0.81, "ωB97M-V": -1.23, "ωB97M(2)": -0.85}}}, "doses": [{"dose": "[Cu(Me-amd)]2", "sum": "1/2 [Cu(Me-amd)]2(g) + 2 AlH2(CH3)* → CuAl(s) + Al(Me-amd)(CH3)2(g) + 2 H2(g)", "steps": [{"step": "[Cu(Me-amd)]2(g) → 2 Cu(Me-amd)*", "times": "1/2", "rev-vdW-DF2": [-4.31, 0.0, 3.7, 3.6, 3.6], "r²SCAN+rVV10": [-4.68, 0.0, 3.7, 3.6, 3.6], "optB88-vdW": [-4.41, 0.0, 3.7, 3.6, 3.6], "RPBE": [-2.91, 0.0, 3.7, 3.6, 3.6]}, {"step": "Cu(Me-amd)* → Cu* + Me-amd*", "rev-vdW-DF2": [-0.3, 0.27, 9.5, 10.0, 10.3], "r²SCAN+rVV10": [-0.39, 0.35, 8.6, 9.2, 9.7], "optB88-vdW": [-0.37, 0.21, 10.0, 10.4, 10.7], "RPBE": [-0.16, 0.42, 7.8, 8.6, 9.1], "bonds_at_the_saddle": "Cu–N 2.89 Å", "log10_prefactor": 12.3}, {"step": "AlH2(CH3)* → AlH(CH3)* + H*", "times": "2", "rev-vdW-DF2": [0.21, 0.36, 9.6, 10.2, 10.7], "r²SCAN+rVV10": [0.36, 0.51, 7.9, 8.9, 9.5], "optB88-vdW": [0.13, 0.34, 9.8, 10.4, 10.8], "RPBE": [0.15, 0.32, 10.0, 10.6, 11.0], "bonds_at_the_saddle": "Al–H 2.39 Å", "log10_prefactor": 13.4}, {"step": "AlH(CH3)* → Al(CH3)* + H*", "times": "2", "rev-vdW-DF2": [0.34, 0.5, 8.5, 9.4, 10.1], "r²SCAN+rVV10": [0.33, 0.6, 7.5, 8.6, 9.3], "optB88-vdW": [0.43, 0.48, 8.7, 9.6, 10.2], "RPBE": [0.37, 0.44, 9.2, 10.0, 10.6], "bonds_at_the_saddle": "Al–H 3.47 Å", "log10_prefactor": 13.9}, {"step": "Al(CH3)* + Me-amd* → Al(Me-amd)(CH3)*", "rev-vdW-DF2": [-0.3, 0.24, 9.0, 9.4, 9.7], "r²SCAN+rVV10": [-0.23, 0.32, 8.2, 8.8, 9.2], "optB88-vdW": [-0.4, 0.19, 9.5, 9.9, 10.1], "RPBE": [0.17, 0.46, 6.7, 7.5, 8.1], "bonds_at_the_saddle": "Al–N 2.77 Å", "log10_prefactor": 11.6}, {"step": "Al(CH3)* → Al* + CH3*", "rev-vdW-DF2": [-0.18, 0.32, 8.5, 9.1, 9.4], "r²SCAN+rVV10": [-0.04, 0.44, 7.2, 8.0, 8.5], "optB88-vdW": [-0.23, 0.31, 8.6, 9.1, 9.5], "RPBE": [-0.16, 0.45, 7.1, 7.9, 8.5], "bonds_at_the_saddle": "Al–C 2.38 Å", "log10_prefactor": 11.9}, {"step": "Al(Me-amd)(CH3)* + CH3* → Al(Me-amd)(CH3)2*", "note": "Its lowest proposed path had no saddle. Any further barrier is the height of a pose on that path over the lowest one.", "rev-vdW-DF2": [0.12, 0.68, 3.8, 5.0, 5.9], "r²SCAN+rVV10": [-0.08, 0.32, 7.7, 8.2, 8.6], "optB88-vdW": [0.13, 0.86, 1.9, 3.5, 4.6], "RPBE": [0.34, 1.17, -1.4, 0.8, 2.3], "log10_prefactor": 11.0}, {"step": "Al(Me-amd)(CH3)2* → Al(Me-amd)(CH3)2(g)", "rev-vdW-DF2": [1.77, 1.77, 3.0, 6.2, 8.4], "r²SCAN+rVV10": [1.99, 1.99, 0.6, 4.2, 6.7], "optB88-vdW": [1.91, 1.91, 1.4, 4.9, 7.3], "RPBE": [0.0, 0.0, 13.0, 13.1, 13.1], "log10_prefactor": 21.7}, {"step": "2 H* → H2*", "times": "2", "rev-vdW-DF2": [0.13, 0.76, 5.3, 6.6, 7.6], "r²SCAN+rVV10": [0.1, 0.66, 6.5, 7.6, 8.4], "optB88-vdW": [0.22, 0.9, 3.9, 5.5, 6.6], "RPBE": [0.07, 0.81, 4.8, 6.2, 7.2], "bonds_at_the_saddle": "H–H 1.10 Å", "log10_prefactor": 13.3}, {"step": "H2* → H2(g)", "times": "2", "rev-vdW-DF2": [0.05, 0.05, 11.3, 11.2, 11.2], "r²SCAN+rVV10": [0.05, 0.05, 11.3, 11.3, 11.2], "optB88-vdW": [0.06, 0.06, 11.2, 11.1, 11.1], "RPBE": [-0.01, 0.0, 12.0, 11.8, 11.6], "log10_prefactor": 11.7}, {"step": "Cu* → Cu(s)", "reaction_energy_eV": {"rev-vdW-DF2": -0.4, "r²SCAN+rVV10": -0.4, "optB88-vdW": -0.36, "RPBE": -0.32}}, {"step": "2/3 Cu(s) + Al* → 1/3 Cu2Al3(s)", "times": "3/2", "reaction_energy_eV": {"rev-vdW-DF2": -0.34, "r²SCAN+rVV10": -0.48, "optB88-vdW": -0.31, "RPBE": -0.3}}, {"step": "Cu2Al3(s) → 2 CuAl(s) + Al*", "times": "1/2", "reaction_energy_eV": {"rev-vdW-DF2": 0.02, "r²SCAN+rVV10": 0.16, "optB88-vdW": 0.01, "RPBE": -0.03}}]}, {"dose": "AlH(CH3)2", "sum": "2 [AlH(CH3)2]2(g) → 2 Al(CH3)3(g) + 2 AlH2(CH3)*", "steps": [{"step": "[AlH(CH3)2]2(g) → 2 AlH(CH3)2*", "times": "2", "rev-vdW-DF2": [-1.52, 0.0, 4.8, 4.4, 2.9], "r²SCAN+rVV10": [-1.68, 0.0, 4.9, 4.8, 4.2], "optB88-vdW": [-1.56, 0.0, 4.8, 4.5, 3.1], "RPBE": [-0.58, 0.0, 4.7, 3.1, 1.5]}, {"step": "AlH(CH3)2* → Al(CH3)2* + H*", "times": "2", "rev-vdW-DF2": [0.43, 0.45, 8.0, 8.8, 9.4], "r²SCAN+rVV10": [0.43, 0.61, 7.0, 8.1, 8.9], "optB88-vdW": [0.48, 0.48, 7.5, 8.4, 9.1], "RPBE": [0.51, 0.51, 7.1, 8.1, 8.8], "bonds_at_the_saddle": "Al–H 2.59 Å", "log10_prefactor": 12.8}, {"step": "AlH(CH3)2* → AlH(CH3)* + CH3*", "times": "2", "rev-vdW-DF2": [-0.07, 0.17, 9.7, 10.0, 10.2], "r²SCAN+rVV10": [0.03, 0.1, 10.4, 10.6, 10.7], "optB88-vdW": [-0.15, 0.22, 9.1, 9.5, 9.8], "RPBE": [-0.19, 0.28, 8.5, 9.0, 9.4], "bonds_at_the_saddle": "Al–C 2.66 Å", "log10_prefactor": 11.5}, {"step": "Al(CH3)2* + CH3* → Al(CH3)3*", "times": "2", "rev-vdW-DF2": [0.06, 0.23, 9.2, 9.7, 10.0], "r²SCAN+rVV10": [0.05, 0.16, 10.0, 10.3, 10.5], "optB88-vdW": [0.02, 0.25, 9.0, 9.4, 9.8], "RPBE": [0.09, 0.38, 7.6, 8.3, 8.8], "bonds_at_the_saddle": "Al–C 2.66 Å", "log10_prefactor": 11.6}, {"step": "Al(CH3)3* → Al(CH3)3(g)", "times": "2", "rev-vdW-DF2": [0.98, 0.98, 7.4, 9.1, 10.2], "r²SCAN+rVV10": [1.14, 1.14, 5.8, 7.7, 9.1], "optB88-vdW": [1.03, 1.03, 6.9, 8.7, 9.9], "RPBE": [0.21, 0.21, 13.0, 13.1, 13.1], "log10_prefactor": 17.7}, {"step": "AlH(CH3)* + H* → AlH2(CH3)*", "times": "2", "rev-vdW-DF2": [-0.21, 0.15, 11.4, 11.7, 11.9], "r²SCAN+rVV10": [-0.36, 0.15, 11.4, 11.7, 11.9], "optB88-vdW": [-0.13, 0.22, 10.7, 11.1, 11.4], "RPBE": [-0.15, 0.16, 11.3, 11.6, 11.8], "bonds_at_the_saddle": "Al–H 2.39 Å", "log10_prefactor": 13.0}]}]}, "competing_reactions": {"fastest_steps_of_each_reactant_and_ligand": {"Cu(Me-amd)*": [{"step": "Cu(Me-amd)* → Cu* + Me-amd*", "values": "as above"}, {"step": "Cu(Me-amd)* → Cu(CH3NC(CH3)NCH2)* + H*", "rev-vdW-DF2": [0.19, 0.68, 5.5, 6.4, 7.1], "r²SCAN+rVV10": [0.27, 0.56, 6.8, 7.5, 8.0], "optB88-vdW": [0.12, 0.64, 6.0, 6.9, 7.5], "RPBE": [0.26, 1.3, -1.1, 1.0, 2.5], "bonds_at_the_saddle": "C–H 1.77 Å", "log10_prefactor": 12.4}, {"step": "Cu(Me-amd)* + H* → Cu* + HMe-amd*", "note": "Its top isn't a converged saddle, but is held where a learned potential's was.", "rev-vdW-DF2": [-0.16, 1.1, 0.4, 2.5, 3.9], "r²SCAN+rVV10": [-0.4, 0.97, 1.9, 3.6, 4.9], "optB88-vdW": [-0.16, 1.2, -0.6, 1.6, 3.2], "RPBE": [0.34, 1.34, -2.1, 0.3, 2.1], "log10_prefactor": 12.1}, {"step": "Cu(Me-amd)* → Cu(Me-amd)(g)", "rev-vdW-DF2": [4.42, 4.42, -26.7, -18.7, -13.2], "r²SCAN+rVV10": [4.83, 4.83, -31.0, -22.3, -16.2], "optB88-vdW": [4.48, 4.48, -27.3, -19.3, -13.6], "RPBE": [3.41, 3.41, -15.9, -9.8, -5.6], "log10_prefactor": 20.2}], "AlH(CH3)2*": [{"step": "AlH(CH3)2* → AlH(CH3)* + CH3*", "values": "as above"}, {"step": "AlH(CH3)2* → Al(CH3)2* + H*", "values": "as above"}, {"step": "AlH(CH3)2* → AlH(CH3)2(g)", "rev-vdW-DF2": [1.53, 1.53, 1.5, 4.2, 6.0], "r²SCAN+rVV10": [1.71, 1.71, -0.4, 2.6, 4.7], "optB88-vdW": [1.57, 1.57, 1.2, 3.9, 5.8], "RPBE": [0.97, 0.97, 7.5, 9.1, 10.2], "log10_prefactor": 17.7}], "Me-amd*": [{"step": "Me-amd* → CH3CNCH3* + CH3N*", "rev-vdW-DF2": [-0.58, 0.47, 8.4, 9.1, 9.7], "r²SCAN+rVV10": [-0.67, 0.5, 8.1, 8.9, 9.4], "optB88-vdW": [-0.68, 0.36, 9.5, 10.1, 10.4], "RPBE": [-0.42, 0.72, 5.7, 6.9, 7.8], "bonds_at_the_saddle": "C–N 2.03 Å", "log10_prefactor": 13.2}, {"step": "Me-amd* → CH3NC(CH3)NCH2* + H*", "rev-vdW-DF2": [0.19, 1.07, 2.4, 4.0, 5.2], "r²SCAN+rVV10": [0.15, 1.11, 2.0, 3.7, 4.9], "optB88-vdW": [0.15, 1.05, 2.6, 4.2, 5.4], "RPBE": [0.39, 1.48, -2.0, 0.4, 2.1], "bonds_at_the_saddle": "C–H 1.75 Å", "log10_prefactor": 13.5}], "CH3*": [{"step": "CH3* → CH2* + H*", "rev-vdW-DF2": [-0.02, 1.47, -2.2, 0.3, 2.0], "r²SCAN+rVV10": [-0.15, 1.42, -1.6, 0.7, 2.4], "optB88-vdW": [-0.06, 1.52, -2.7, -0.1, 1.7], "RPBE": [0.11, 1.64, -4.0, -1.2, 0.8], "bonds_at_the_saddle": "C–H 1.74 Å", "log10_prefactor": 13.2}, {"step": "CH3* → CH3(g)", "rev-vdW-DF2": [2.27, 2.27, -7.6, -3.6, -0.8], "r²SCAN+rVV10": [2.11, 2.11, -5.8, -2.1, 0.4], "optB88-vdW": [2.3, 2.3, -7.8, -3.8, -1.0], "RPBE": [1.95, 1.95, -4.1, -0.8, 1.6], "log10_prefactor": 16.4}]}, "the_precursor_alone": {"about": "One dose and purge of the precursor on the clean face at 400 °C, in rev-vdW-DF2's simulation.", "gases_given_off_less_taken_up_per_nm2": {"H2(g)": 30, "HCN(g)": 18, "C2H2(g)": 17, "[Cu(Me-amd)]2(g)": -9.7, "CH3CHNCH3(g)": 8.1, "CH2NH(g)": 1.7, "CH3NC(CH3)NCH2(g)": 0.042}, "left_on_each_nm2": {"N*": 11, "Cu*": 2.0, "Al(Me-amd)*": 0.14}, "one_of_its_routes": "4/7 CuAl2(s) + [Cu(Me-amd)]2(g) → 2/7 Cu9Al4(s) + 2 CH3CHNCH3(g) + 2 HCN(g) + H2(g)", "steps": [{"step": "[Cu(Me-amd)]2(g) → 2 Cu(Me-amd)*", "values": "as above"}, {"step": "Cu(Me-amd)* → Cu* + Me-amd*", "times": "2", "values": "as above"}, {"step": "Me-amd* → CH3CNCH3* + CH3N*", "times": "2", "values": "as above"}, {"step": "CH3N* → CH2N* + H*", "times": "2", "rev-vdW-DF2": [0.79, 1.35, -0.3, 2.0, 3.6], "r²SCAN+rVV10": [0.89, 1.41, -1.0, 1.4, 3.1], "optB88-vdW": [0.72, 1.32, 0.0, 2.3, 3.8], "RPBE": [0.84, 1.39, -0.7, 1.6, 3.3], "bonds_at_the_saddle": "C–H 2.48 Å", "log10_prefactor": 13.8}, {"step": "CH2N* → HCN* + H*", "times": "2", "rev-vdW-DF2": [0.9, 1.29, 1.1, 3.3, 4.8], "r²SCAN+rVV10": [1.16, 1.4, -0.1, 2.3, 3.9], "optB88-vdW": [0.76, 1.21, 2.0, 4.0, 5.4], "RPBE": [0.92, 1.33, 0.7, 2.9, 4.5], "bonds_at_the_saddle": "C–H 1.96 Å", "log10_prefactor": 14.6}, {"step": "CH3CNCH3* + H* → CH3CHNCH3*", "times": "2", "rev-vdW-DF2": [-0.78, 0.35, 8.8, 9.5, 10.0], "r²SCAN+rVV10": [-0.98, 0.23, 10.1, 10.5, 10.9], "optB88-vdW": [-0.71, 0.4, 8.3, 9.1, 9.6], "RPBE": [-0.7, 0.33, 9.1, 9.7, 10.1], "bonds_at_the_saddle": "C–H 1.58 Å", "log10_prefactor": 12.6}, {"step": "CH3CHNCH3* → CH3CHNCH3(g)", "times": "2", "rev-vdW-DF2": [2.16, 2.16, -3.9, -0.1, 2.6], "r²SCAN+rVV10": [2.42, 2.42, -6.7, -2.3, 0.7], "optB88-vdW": [2.24, 2.24, -4.8, -0.8, 2.0], "RPBE": [1.15, 1.15, 6.8, 8.8, 10.2], "log10_prefactor": 18.9}, {"step": "HCN* → HCN(g)", "times": "2", "rev-vdW-DF2": [1.7, 1.7, -0.6, 2.5, 4.6], "r²SCAN+rVV10": [1.72, 1.72, -0.8, 2.4, 4.5], "optB88-vdW": [1.85, 1.85, -2.2, 1.2, 3.5], "RPBE": [1.1, 1.1, 5.8, 7.8, 9.2], "log10_prefactor": 17.5}, {"step": "2 H* → H2*", "values": "as above"}, {"step": "H2* → H2(g)", "values": "as above"}, {"step": "Cu* → Cu(s)", "times": "2", "values": "as above"}, {"step": "9/14 CuAl2(s) → 1/14 Cu9Al4(s) + Al*", "times": "8/9", "reaction_energy_eV": {"rev-vdW-DF2": 0.19, "r²SCAN+rVV10": 0.25, "optB88-vdW": 0.14, "RPBE": 0.15}}, {"step": "9/4 Cu(s) + Al* → 1/4 Cu9Al4(s)", "times": "8/9", "reaction_energy_eV": {"rev-vdW-DF2": -0.75, "r²SCAN+rVV10": -0.91, "optB88-vdW": -0.67, "RPBE": -0.72}}]}, "by_thermodynamics": {"about": "Each reactant's most favourable overall reaction by itself or with the film, whatever its rate, among the calculated solids and this network's gases, by rev-vdW-DF2's free energy at 300 °C.", "[Cu(Me-amd)]2": {"reaction": "50/3 CuAl2(s) + [Cu(Me-amd)]2(g) → 8/3 Al4C3(s) + 56/3 CuAl(s) + 4 AlN(s) + 9 H2(g)", "electronic energy, and free energy at 200, 300 and 400 °C with each gas at 1 bar, in eV": {"rev-vdW-DF2": [-14.93, -20.02, -20.63, -21.26], "r²SCAN+rVV10": [-17.41, -22.5, -23.11, -23.74], "optB88-vdW": [-17.39, -22.48, -23.1, -23.72], "RPBE": [-9.84, -14.93, -15.54, -16.17]}, "agreement": "The functionals agree on the sign at 300 °C, where they differ by up to 7.57 eV, or 37% of its mean size."}, "AlH(CH3)2": {"reaction": "5/3 CuAl2(s) + AlH(CH3)2(g) → 2/3 Al4C3(s) + 5/3 CuAl(s) + 7/2 H2(g)", "electronic energy, and free energy at 200, 300 and 400 °C with each gas at 1 bar, in eV": {"rev-vdW-DF2": [-0.55, -1.9, -2.07, -2.25], "r²SCAN+rVV10": [-0.7, -2.04, -2.22, -2.4], "optB88-vdW": [-0.76, -2.11, -2.28, -2.46], "RPBE": [0.45, -0.9, -1.07, -1.25]}, "agreement": "The functionals agree on the sign at 300 °C, where they differ by up to 1.21 eV, or 63% of its mean size."}}, "decomposition_in_the_gas": {"method": "Single points in Gaussian bases in our DFT code, on PBE0-D3(BJ) structures, for the single steps that a search with the learned potential OrbMol-v2 found likeliest. Saddles have transition-state theory's rates, and bonds that break without one a ceiling, from rejoining at every collision. The rates are for 10 Pa of the vapour in 100 Pa of N2, and are forward ones alone, so less is lost where the products rejoin. Surfaces, chains and routes of several steps aren't counted, and can be far faster. Against 5 measured rates of silanes' and aluminium alkyls' eliminations at high pressure, the rates were off by a mean factor of 18.1 in ωB97M-V, 19.8 in PBE0-D3(BJ) and 86.0 in r²SCAN-D4. As free-energy barriers, in ωB97M-V, 8 differences between them of over 0.2 eV (0.68 on average) were 29% off, and 100% had the right sign. So ωB97M-V missed our pass mark (tenfold, with differences under 50% off and 85% right in sign). No transition metal's rate was checked, nor the slowing at low pressure. These rates aren't in the simulation.", "[Cu(Me-amd)]2": {"fastest_at_400_°C": "Cu(Me-amd) → CuH + CH3NC(CH3)NCH2", "doubts": ["These are the rates of the route through single Cu(Me-amd) alone, and neither the vapour's rate nor a ceiling on it: at 300 °C it's mostly oligomers, which may decompose far faster by themselves."], "log10 of the calculated channels' forward rate per second at 200, 300 and 400 °C": {"ωB97M-V": [-14.0, -7.5, -3.3], "PBE0-D3(BJ)": [-16.1, -9.0, -4.3], "r²SCAN-D4": [-18.1, -10.8, -6.0], "ωB97M(2)": [-18.1, -10.6, -5.7], "CCSD(T)": [-17.8, -10.3, -5.5]}, "notes_on_the_results": {"doubts": ["The splitting of Cu2(Me-amd)2 isn't counted as decomposition. In ωB97M-V, under 0.1% of the formula units in 10 Pa are single Cu(Me-amd) at 100 °C, and under 0.1% at 400 °C. The total lacks their reactions with each other, and the oligomers' own channels."]}}, "AlH(CH3)2": {"fastest_at_400_°C": "AlH(CH3)2 → AlH(CH3) + CH3", "log10 of a ceiling on the calculated channels' forward rate per second at 200, 300 and 400 °C": {"ωB97M-V": [-20.9, -14.0, -9.5], "PBE0-D3(BJ)": [-19.9, -12.5, -7.8], "r²SCAN-D4": [-18.8, -11.5, -6.9], "ωB97M(2)": [-21.1, -13.9, -9.3], "CCSD(T)": [-20.2, -13.2, -8.7]}, "notes_on_the_results": {"doubts": ["The splitting of Al2H2(CH3)4 or Al3H3(CH3)6 isn't counted as decomposition. In ωB97M-V, under 0.1% of the formula units in 10 Pa are single AlH(CH3)2 at 100 °C, and 99.9% at 400 °C. The total lacks their reactions with each other, and the oligomers' own channels."]}}}}, "simulated_growth": {"about": "Simulated every 25 °C. Growth is the metal's atoms a nm² in the last cycle, and counts from 0.15. It's unlimited, as in chemical vapour deposition, if it's over 30 or if a dose of the precursor by itself still deposits over a quarter as much after 200 to 1,900 s of it, on the shared steps, which lack any traps or routes that this cycle's add. That deposit may then still be changing, by tenfold or more. What one reactant deposits otherwise is named at about that share, and etching is a net loss of the metal. Such rates assume an endless supply of gas. Self-limited growth needn't be saturated, since the cycle may clear the residues that stop a reactant by itself. A window is where growth is self-limited, the metal's share of the deposit is within 9 at.% of the film's, the precursor doesn't go on depositing with its residues, and no foreign solid is named. One is named only if it's favoured at the end of every dose (in unlimited growth, of the precursor's), among the elements and the incomplete set of compounds, nearly all binary, that were calculated. The face also has to hold over one atom a nm² of each of its foreign elements, even if only in whole ligands, so a solid may be favoured within a window too. Of several, the one that gains most for each of its atoms is named, though another may be more stable. Where the cycles swing, and no solid passes that test in all of them, one that passes it in over half of them is named. Here the precursor by itself gets up to 2,900 s, which end in up to 600 doses of 2 s. All four functionals put every checked deposition from a halide, a carbonyl or RuO4 too far uphill, by about half of its enthalpy's mean size, so a lack of growth, or etching, may be false even where they agree.", "doubt": "Any metal from the precursor by itself grows at this compound face's rates, though it would soon cover the face, so such growth may be false. As the precursor lands, a ligand already lets go of much of its hold on the metal, so its binding includes that, and its first barriers aren't those of the whole molecule. Whether a search finds such a form is partly chance, and can make similar precursors' binding differ by over 2 eV. The precursor's carbon has no sink in the model's main runs, so any that stays shuts the face, and limits the growth by assumption. A lack of deposition by the precursor alone, or a window's upper end, is therefore no sign that it's stable. In the other limit, if its carbon can also become graphite with no barrier, which may be too easy, the precursor alone first goes on depositing at 625 °C in rev-vdW-DF2. Only bare C atoms and chains become graphite, so any other fragments can jam the face, and delay that by over 100 K. At 100 °C in rev-vdW-DF2; 200 °C in optB88-vdW the cycles don't settle, but swing, and their mean is given. Such swings need the model's uniform layer, and may not be real. Near or below the simulated amounts of N*, DFT's layers rebuild the face or react, so their saturation is unsure, and a real face may go on reacting.", "rev-vdW-DF2": {"outcomes": {"50 to 100 °C": "growth, off the film's composition, with solid AlN favoured; the co-reactant by itself, from the clean face, goes on depositing its own metal", "125 to 175 °C": "the cycles deposit an excess of the co-reactant's metal, off the film's composition, with solid AlN favoured; the co-reactant by itself, from the clean face, goes on depositing its own metal", "200 °C": "the cycles deposit an excess of the co-reactant's metal, with solid AlN favoured; the co-reactant by itself, from the clean face, goes on depositing its own metal", "225 to 550 °C": "the cycles deposit an excess of the co-reactant's metal, off the film's composition, with solid AlN favoured; the co-reactant by itself, from the clean face, goes on depositing its own metal", "575 to 650 °C": "the cycles deposit an excess of the co-reactant's metal, off the film's composition, with solid AlN favoured; a dose converts or removes nearly all of the main solid within reach, so the amounts may depend on that assumed depth; the co-reactant by itself, from the clean face, goes on depositing its own metal"}, "°C": [100, 150, 200, 250, 300, 350, 400], "Cu in a cycle": [3.8, 2.4, 0.031, 2.5, 2.0, 1.4, 1.2], "Al in a cycle": [13, 2000, 1100, 1900, 90000, 220000, 170000], "Cu from the precursor alone, with no sink for its carbon": [0, 0, 0, 0.0062, 0, 0, 0], "Cu from the precursor alone, if its residues can form solids, and its carbon graphite, with no barrier": [0, 0, 0, 0.0062, 0, 0, 0], "atoms from AlH(CH3)2 alone, in one dose after a long exposure of the clean face": [880, 13000, 110000, 620000, 2500000, 4500000, 4200000], "still_changing_in_the_last_cycle": "50 and 175 to 300 °C", "where_the_layer_swings_from_cycle_to_cycle_so_that_the_last_ones'_mean_is_given": "100 °C", "C left in broken ligands by its first dose": [11, 10, 8.6, 5.1, 4.6, 1.7, 0.026]}, "r²SCAN+rVV10": {"outcomes": {"50 to 75 °C": "growth, off the film's composition, with solid AlN favoured; the co-reactant by itself, from the clean face, goes on depositing its own metal", "100 °C": "growth, with solid AlN favoured; the co-reactant by itself, from the clean face, goes on depositing its own metal", "125 to 650 °C": "the cycles deposit an excess of the co-reactant's metal, off the film's composition, with solid AlN favoured; the co-reactant by itself, from the clean face, goes on depositing its own metal"}, "°C": [100, 150, 200, 250, 300, 350, 400], "Cu in a cycle": [1.8, 0.6, 2.3, 2.5, 1.3, 0.92], "Al in a cycle": [220, 2600, 16000, 400000, 340000, 220000], "Cu from the precursor alone, with no sink for its carbon": [0, 0, 0, 0, 0, 0, 0], "Cu from the precursor alone, if its residues can form solids, and its carbon graphite, with no barrier": [0, 0, 0, 0, 0, 0, 0], "atoms from AlH(CH3)2 alone, in one dose after a long exposure of the clean face": [900, 14000, 28000, 290000, 2000000, 5700000, 4800000], "still_changing_in_the_last_cycle": "150, 200 to 225 and 275 to 325 °C", "C left in broken ligands by its first dose": [12, 12, 9.2, 7.3, 5.0, 4.7, 2.4]}, "optB88-vdW": {"°C": [100, 150, 200, 250, 300, 350, 400], "Cu in a cycle": [4.8, 3.1, 0.81, 2.6, 2.1, 0.32, 0.67], "Al in a cycle": [4.9, 86, 44, 42, 6300, 21000, 37000], "Cu from the precursor alone, with no sink for its carbon": [0, 0.013, 0, 0.0067, 0, 0, 0], "Cu from the precursor alone, if its residues can form solids, and its carbon graphite, with no barrier": [0, 0.013, 0, 0.0067, 0, 0, 0], "atoms from AlH(CH3)2 alone, in one dose after a long exposure of the clean face": [28, 500, 5300, 38000, 180000, 670000, 1500000], "still_changing_in_the_last_cycle": "50 to 75, 150 to 175 and 225 to 375 °C", "where_the_layer_swings_from_cycle_to_cycle_so_that_the_last_ones'_mean_is_given": "200 °C", "C left in broken ligands by its first dose": [10, 11, 8.6, 5.0, 4.5, 1.7, 0.041]}, "RPBE": {"outcomes": {"50 to 100 °C": "growth, off the film's composition, with solid AlN favoured; the co-reactant by itself, from the clean face, goes on depositing its own metal", "125 to 150 °C": "no growth of CuAl2, with solid AlN favoured; the co-reactant by itself, from the clean face, goes on depositing its own metal", "175 to 250 °C": "the cycles deposit an excess of the co-reactant's metal, with solid AlN favoured; the co-reactant by itself, from the clean face, goes on depositing its own metal", "275 °C": "the cycles deposit an excess of the co-reactant's metal, off the film's composition, with solid AlN favoured; the co-reactant by itself, from the clean face, goes on depositing its own metal", "300 to 325 °C": "the cycles deposit an excess of the co-reactant's metal, with solid AlN favoured; the co-reactant by itself, from the clean face, goes on depositing its own metal", "350 °C": "the cycles deposit an excess of the co-reactant's metal, off the film's composition, with solid AlN favoured; the co-reactant by itself, from the clean face, goes on depositing its own metal", "375 to 450 °C": "the cycles deposit an excess of the co-reactant's metal, with solid AlN favoured; the co-reactant by itself, from the clean face, goes on depositing its own metal", "475 to 650 °C": "the cycles deposit an excess of the co-reactant's metal, off the film's composition, with solid AlN favoured; the co-reactant by itself, from the clean face, goes on depositing its own metal"}, "°C": [100, 150, 200, 250, 300, 350, 400], "Cu in a cycle": [0.53, 0, 0, 0, 0.014, 0.15, 0.053], "Al in a cycle": [0.24, 0.029, 52, 810, 1100, 1200, 790], "Cu from the precursor alone, with no sink for its carbon": [0, 0, 0, 0, 0, 0, 0], "Cu from the precursor alone, if its residues can form solids, and its carbon graphite, with no barrier": [0, 0, 0, 0, 0, 0, 0], "atoms from AlH(CH3)2 alone, in one dose after a long exposure of the clean face": [2.6, 48, 320, 810, 1100, 1200, 1700], "still_changing_in_the_last_cycle": "75 to 125, 200 to 225, 275 and 375 to 400 °C", "earlier_cycles_that_did_grow_where_the_last_doesn't,_if_ten_or_more": {"125 °C": 50, "150 °C": 10}, "C left in broken ligands by its first dose": [11, 10, 6.0, 5.0, 4.8, 3.8, 2.7]}, "rev-vdW-DF2, if every adsorbate crowds every other": {"50 to 125 °C": "no growth of CuAl2, with solid AlN favoured; the co-reactant by itself, from the clean face, goes on depositing its own metal", "150 to 200 °C": "no growth of CuAl2, with solid C favoured; the co-reactant by itself, from the clean face, goes on depositing its own metal", "225 °C": "no growth of CuAl2, with solid AlN favoured", "250 to 275 °C": "no growth of CuAl2, with solid AlN favoured; the co-reactant by itself, from the clean face, goes on depositing its own metal", "300 to 325 °C": "the cycles deposit an excess of the co-reactant's metal, with solid AlN favoured; the co-reactant by itself, from the clean face, goes on depositing its own metal", "350 to 625 °C": "no growth of CuAl2, with solid AlN favoured; the co-reactant by itself, from the clean face, goes on depositing its own metal", "650 °C": "the cycles deposit an excess of the co-reactant's metal, with solid AlN favoured; the co-reactant by itself, from the clean face, goes on depositing its own metal"}}, "one_simulated_cycle": {"about": "Cycle 100 of rev-vdW-DF2's simulation at 50 °C, on each nm². Only the largest amounts are given.", "doses": [{"dose": "[Cu(Me-amd)]2", "gases_given_off_less_taken_up": {"H2(g)": 1.4, "[Cu(Me-amd)]2(g)": -0.87, "[AlH(CH3)2]2(g)": 0.61, "Al(Me-amd)(CH3)2(g)": 0.58, "AlH(CH3)2(g)": 0.03, "Al(CH3)3(g)": 0.0065}, "left_after_its_purge": {"CH3N*": 9.6, "AlH2(CH3)*": 1.5, "AlH2(Me-amd)*": 1.1, "AlH(CH3)2*": 0.71, "H*": 0.5, "AlH(CH3)*": 0.25}, "change_in_solids": {"CuAl(s)": 1.1, "CuAl2(s)": -0.098, "Cu9Al4(s)": 0.081}}, {"dose": "AlH(CH3)2", "gases_given_off_less_taken_up": {"Al(CH3)3(g)": 3.7, "[AlH(CH3)2]2(g)": -3.4, "H2(g)": 2.1, "Al(Me-amd)(CH3)2(g)": 1.1, "[AlH(CH3)2]3(g)": -0.53, "AlH2(Me-amd)(g)": 0.072}, "left_after_its_purge": {"CH3N*": 9.6, "AlH2(CH3)*": 4.3, "AlH(CH3)*": 0.95, "AlH(CH3)2*": 0.82, "Al*": 0.61, "H*": 0.37}, "change_in_solids": {"CuAl(s)": 0.56, "CuAl2(s)": 0.12, "Cu9Al4(s)": -0.081, "Cu2Al3(s)": 0.024}}]}, "simulated_window_up_to_400_°C": {"rev-vdW-DF2": "none", "r²SCAN+rVV10": "none", "optB88-vdW": "none", "RPBE": "none", "agreement": "No functional has one.", "rev-vdW-DF2, if every adsorbate crowds every other": "none"}}